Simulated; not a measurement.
{"formula": "C3H3CuN2", "space_group": "P2_1/c", "property": "band gap", "method": {"name": "HSE06, without phonons or spin–orbit coupling, but for the values that name the coupling", "program": "dft", "known_error": "In our tests on 80 compounds of Cu or Ag, HSE06 missed the measured gap by 0.35 eV on average, and was usually too narrow."}, "notes": ["HSE06's band edges were sought on its k-mesh, at points where the ground state's bands lie at or near their edges, and where its own levels pointed to a narrower gap. So a place that symmetry doesn't fix is usually taken from those bands, and is only rough.", "Coordinates of k are in the reciprocal axes of the conventional cell."], "values": {"band_gap_eV": 3.89, "gap_type": "indirect", "valence_top_at": "near k = (0.5, 0.37, −0.23)", "conduction_bottom_at": "Γ", "least_direct_gap_eV": 4.1, "least_direct_gap_at": "near k = (0.44, 0.17, −0.04)", "band_gap_with_spin_orbit_eV": 3.89}, "structure": {"cell": {"a": 8.327, "b": 7.955, "c": 7.504, "beta": 117.07}, "sites": [["Cu", "4e", 0.1137, 0.0614, 0.1542], ["C", "4e", 0.0126, 0.1417, 0.8457], ["C", "4e", 0.2914, 0.5557, 0.1773], ["C", "4e", 0.4799, 0.5506, 0.2277], ["N", "4e", 0.0604, 0.2461, 0.2808], ["N", "4e", 0.3686, 0.0475, 0.2309], ["H", "4e", 0.2277, 0.6655, 0.0845], ["H", "4e", 0.2239, 0.0577, 0.595], ["H", "4e", 0.2742, 0.5627, 0.313]], "relaxed_in": "r²SCAN+rVV10", "starting_structure": "a measured one from the Crystallography Open Database"}, "ground_state": {"method": "r²SCAN+rVV10", "program": "dft", "energy_above_hull_meV_per_atom": 269, "band_gap_eV": 2.59, "magnetic_order": "none"}, "notes_on_the_results": {"notes": ["Spin–orbit coupling doesn't change the gap in r²SCAN on this structure, and so is taken not to change HSE06's.", "The remaining notes are on the crystal's structure and ground state.", "Its volume ends 8% smaller than in the measured structure from which it began. The calculation leaves out thermal and zero-point expansion."]}, "run_times": {"this_property": ["HSE06 single point with band energies (36 atoms, 3×3×3 k-mesh, bands at 10 k-points): 2.2 min on 16 vCPUs (Intel Xeon).", "r²SCAN single point (36 atoms, 3×3×3 k-mesh): 17 s on 4 vCPUs (AMD EPYC).", "r²SCAN single point (36 atoms, 90 k-points): 13 s on 16 vCPUs (AMD EPYC).", "r²SCAN single point with band energies, 2 runs (36 atoms, 3×3×3 k-mesh): 14 s (bands at 74 k-points) and 16 s (bands at 45 k-points) on 16 vCPUs (AMD EPYC).", "r²SCAN+SOC single point with band energies (36 atoms, 3×3×3 k-mesh, with a search for the band edges over many further k-points): 25 s on 16 vCPUs (AMD EPYC).", "Together these used 54 vCPU-minutes.", "Of these, the runs added for a study of the band edges with spin–orbit coupling (methods run: r²SCAN, r²SCAN+SOC) used 19 vCPU-minutes.", "A calculation may also rest on runs that weren't added for it."]}}